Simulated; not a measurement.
{"formula": "ZrRhSn", "space_group": "P-62c", "property": "optical response and colour of a metal", "method": {"name": "r²SCAN", "program": "dft", "known_error": "In our tests on 21 metals, its reflectance near 633 nm missed the measured one by 4 percentage points in the median, but by 19 to 28 in copper, TiN and AuAl₂, and in an earlier test by 38 in VN."}, "notes": ["The spectrum is that of independent particles, without local fields or spin–orbit coupling. The free electrons' damping isn't calculated, but taken as 0.1 eV. The transitions between bands are smeared by 0.1 eV, and their lifetimes, which would smooth peaks and dips, are left out.", "A reflectance is a flat surface's at normal incidence, and the colour is that of its mirror reflection in daylight. They and ε are means over polarisations. The film is free-standing and has that mean ε, and the sunlight is AM1.5G. The sphere is far smaller than the wavelength, and a value for a range is a mean over photon energy. The dip is the lowest clear local minimum from 390 to 750 nm, and its place is only rough.", "The lowest plasmon is taken as the first energy at which ε₁ rises through zero with an ε₂ under 2, or under 5 if that zero is sharp. The strongest peak of energy loss can lie far higher. Over 8 eV ε₁ often grazes zero, so the plasmon can be many eV wide, and another zero could have counted. Its energy hasn't been tested against measurement."], "values": {"unscreened_plasma_energy_of_free_electrons_eV": 1.94, "least_unscreened_plasma_energy_over_polarisations_eV": 1.03, "polarisation_of_plasmon_and_onset": "along c", "lowest_plasmon_eV": 16.05, "interband_onset_eV": null, "reflectance_percent": {"450 nm": 47, "550 nm": 55, "633 nm": 52, "650 nm": 52}, "permittivity_at_633_nm": {"ε1": 14, "ε2": 23}, "dip_in_reflectance": {"wavelength_nm": 450, "reflectance_percent": 47}, "interband_ε2": {"0.5 eV": 20, "0.75 eV": 16, "1 eV": 29, "1.25 eV": 24, "1.5 eV": 23, "2 eV": 24, "3 eV": 19, "5 eV": 11}, "colour_CIELAB": {"L*": 78, "a*": -3, "b*": 5, "C*": 6}, "sunlight_absorbed_by_an_opaque_piece_percent": 47, "daylight_through_a_10_nm_film_percent": 17, "width_of_hyperbolic_range_eV": 0.0, "absorption_of_a_small_sphere_in_water_um2_per_um3": {"400 to 700 nm": 10, "700 to 1350 nm": 3.3}, "mean_interband_ε2_from_800_to_2500_nm": 22}, "structure": {"cell": {"a": 7.352, "c": 7.299}, "sites": [["Zr", "6h", 0.0162, 0.4056, 0.25], ["Rh", "2b", 0, 0, 0.25], ["Rh", "4f", "1/3", "2/3", 0.5355], ["Sn", "6g", 0.7306, 0, 0]], "relaxed_in": "r²SCAN", "starting_structure": "a calculated one from the Materials Project"}, "ground_state": {"method": "r²SCAN", "program": "dft", "energy_above_hull_meV_per_atom": 0, "magnetic_order": "none"}, "notes_on_the_results": {"notes": ["The free electrons' plasma energy is 1.94 eV (1.0 across c and 3.0 along c). The plasmon is given for light polarised along c, where the crystal conducts best. That polarisation's ε₁ first rises through zero at 0.71 eV, but with an ε₂ of 21 that is too damped to count as a plasmon. The lowest zero that is sharp, or has little loss, is the plasmon at 16.05 eV.", "Up to 8 eV, the mean ε₂ of the transitions between bands has local peaks of 29 at 1.0 eV and 27 at 2.2 eV. For light polarised along c, the ε₂ of the transitions between bands is already over 1 at 0.3 eV, the lowest energy that is looked at, so no onset is given. A clear window, in which it stays under 1 just above the plasmon, is looked for only where the plasmon lies under 5 eV.", "The absorption of a small sphere of it in water has no strong, clear peak between 0.5 and 5 eV, but rises to 48 μm² per μm³ by 5 eV. The sphere's plasmon needs ε₁ near −3.5 and a small ε₂.", "From 0.3 eV, the lowest energy that is looked at, to 0.70 eV, ε₁ is negative for one polarisation and positive for another, and that is the widest of several such stretches. But to count as hyperbolic it has to be larger in size than ε₂ in both, and no such range is 0.05 eV wide. Within that stretch it comes nearest at 0.52 eV, where ε is 39 + 11i across c and −24 + 41i along c."]}, "run_times": {"this_property": ["r²SCAN single point with independent-particle optics (18 atoms, 6×6×6 k-mesh, 159 empty bands): 64 min on 4 vCPUs (AMD EPYC)."]}}